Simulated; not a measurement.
{"formula": "CuCl", "space_group": "F-43m", "property": "the band gap in LAK, TASK, mTASK or HLE17, semilocal stand-ins for a hybrid", "method": {"name": "a meta-GGA made for gaps, starting from the crystal as relaxed in r²SCAN", "program": "VASP 6.6.1", "settings": {"functional": "TASK"}, "run_in": "TASK", "in_general": "Each meta-GGA is self-consistent on the ground state's structure and magnetic order, without spin–orbit coupling. In our tests against measured gaps, mean errors for s–p semiconductors and wide-gap insulators were: TASK +0.1 and −0.5 eV, mTASK +0.4 and +0.5, LAK −0.2 and −2.4, HLE17 −0.3 and −1.7, and r²SCAN −0.6 and −2.5. All were low for oxides with empty d shells, and TASK averaged −0.7 in oxides and fluorides. VASP gives the levels, and our own scripts find the band edges. Any check in GPAW calls Libxc through a wrapper of our own for LAK and HLE17, and makes some of its PAW files afresh."}, "values": {"band_gap_in_TASK_in_eV": 1.93, "excess_of_the_least_direct_gap_over_the_band_gap_in_TASK_in_eV": 0}, "structure": {"cell": {"a": 5.357}, "sites": [["Cu", "4a", 0, 0, 0], ["Cl", "4c", 0.25, 0.25, 0.25]], "relaxed_in": "r²SCAN", "starting_structure": "a measured one from the Crystallography Open Database"}, "notes_on_the_results": {"notes": ["Band gap in TASK, by VASP, on the structure that r²SCAN gave: 1.93 eV, direct, at Γ.", "Band gap in r²SCAN itself, by our DFT code in the ground state: 0.97 eV, direct, at Γ."]}, "run_times": {"this_calculation": ["VASP, TASK ground state and band-edge search (2 atoms, 8×8×8 k-mesh): 37 s on 16 vCPUs (AMD EPYC)."]}}